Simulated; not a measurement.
{"formula": "InSbO4", "space_group": "I4_1md", "property": "band gap", "method": {"name": "HSE06, without phonons or spin–orbit coupling, but for the values that name the coupling", "program": "dft", "known_error": "In our tests on 31 oxides and halides of Zn, Cd, Ga, In, Ge, Sn or Sb, HSE06's gap was nearly always narrower than the measured one, by 0.55 eV on average."}, "notes": ["The change that spin–orbit coupling makes to the gap is from HSE06 made self-consistent with it."], "values": {"band_gap_eV": 2.21, "gap_type": "direct", "valence_top_at": "Γ", "conduction_bottom_at": "Γ", "least_direct_gap_eV": 2.21, "band_gap_with_spin_orbit_eV": 2.21, "least_direct_gap_with_spin_orbit_eV": 2.21}, "structure": {"cell": {"a": 6.745, "c": 6.471}, "sites": [["In", "4a", 0, 0, 0], ["Sb", "4a", 0, 0, 0.4865], ["O", "8b", 0, 0.1925, 0.2645], ["O", "8b", 0, 0.1928, 0.7264]], "relaxed_in": "r²SCAN", "starting_structure": "a calculated one from the Open Quantum Materials Database"}, "ground_state": {"method": "r²SCAN", "program": "dft", "energy_above_hull_meV_per_atom": 39, "band_gap_eV": 1.15, "band_gap_with_spin_orbit_eV": 1.15, "magnetic_order": "none"}, "notes_on_the_results": {"notes": ["The remaining notes are on the crystal's structure and ground state.", "The crystal lies 39 meV per atom above another structure of this formula, one from Alexandria in space group P2_1/c."]}, "run_times": {"this_property": ["HSE06 single point with band energies (12 atoms, 5×5×5 k-mesh, bands at 4 k-points): 25 s on 16 vCPUs (AMD EPYC).", "HSE06 single point (12 atoms, 3×3×3 k-mesh): 9 s on 16 vCPUs (AMD EPYC).", "HSE06+SOC single point (12 atoms, 3×3×3 k-mesh): 32 s on 16 vCPUs (AMD EPYC).", "Together these used 18 vCPU-minutes."]}}